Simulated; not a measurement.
{"formula": "Cd2SnSiAs4", "space_group": "I-4", "property": "point defect", "of": {"defect": "Sb on Sn's site"}, "method": {"name": "DD-RSH-CAM supercell at one k-point, with the atoms held where r²SCAN+rVV10 left them after a search in PBEsol, and corrected for its size", "program": "VASP 6.6.1, with our DFT code for the band gap and the permittivities, and pydefect 0.10.1 for the correction", "known_error": "Seventeen donors' levels were 0.19 eV from measured ones on average, but the six deeper than 0.1 eV were 0.4 off and the worst 1.7."}, "notes": ["Charges from +1 to −1 were calculated, in a supercell of 48 atoms whose images lie 11.1 Å apart. There, at one mean-value k-point, away from Γ, VASP relaxed eight defect structures with PBEsol, and then, with r²SCAN+rVV10, the best at each charge that the defect held. A relaxation stops, often at its first step in the second functional, once it is predicted to gain under 4 meV more in the first or 8 meV in the second, and that gain is counted. One that runs out of steps may have up to 50 meV left. The size correction (after Kumagai and Oba) uses a static permittivity of 15.1 to 15.3 by axis.", "Only the nearest neighbours are listed, so longer bonds may be left out.", "A shallow level's depth isn't the hybrid's own, since the model takes its mass and permittivity from the study in r²SCAN."], "caution": "The crystal's structure or ground state is in some doubt; see the notes after the results.", "values": {"host_band_gap_eV": 0.98, "stable_charges": [1, 0], "transition_levels": [{"charges": "+1/0", "above_valence_band_eV": 0.98, "below_conduction_band_eV": 0.0, "kind": "shallow donor"}]}, "structure": {"cell": {"a": 6, "c": 11.447}, "sites": [["Cd", "2a", 0, 0, 0], ["Cd", "2c", 0, 0.5, 0.25], ["Sn", "2b", 0, 0, 0.5], ["Si", "2d", 0, 0.5, 0.75], ["As", "8g", 0.2279, 0.2697, 0.6333]], "relaxed_in": "r²SCAN+rVV10", "starting_structure": "a calculated one, made by putting other elements into a structure from the Materials Project or the Crystallography Open Database and relaxing it with the learned potential PET-OMat"}, "ground_state": {"method": "r²SCAN+rVV10", "program": "our DFT code", "energy_above_hull_meV_per_atom": 2, "magnetic_order": "none"}, "notes_on_the_results": {"notes": ["VASP then ran DD-RSH-CAM on three of the defect's structures and on the perfect cell, with the atoms held. Those are the states that were stable in r²SCAN or might become so, and the hybrid hasn't tested any other charge. The valence-band top is the perfect cell's highest level, moved by r²SCAN's step from its k-point to the true top, and the gap of 1.0 eV is DD-RSH-CAM's by our DFT code. These values leave out spin–orbit coupling, which narrows the ground state's gap by 0.07 eV. DD-RSH-CAM's share of exact exchange falls from 100% at short range to 8% at long range, which is the inverse of the crystal's electronic permittivity, and is half way between at 0.4 Å.", "As the Fermi level rises through the gap, the defect's charge goes from +1 to 0. (+1/0) is shallow: no deeper state of its electron was found, and a hydrogen-like model with a calculated band mass of 0.073 free-electron masses binds it by under 0.01 eV. No negative state was found to be stable in the gap (though the crossing (+1/−1) lies only 0.35 eV inside the conduction band).", "Counting from the valence-band top, the study from r²SCAN+rVV10's energies, in HSE06's gap of 0.9 eV, has (+1/0) shallow, under 0.01 eV from the conduction-band bottom by a hydrogen-like model.", "At a charge of +1, it has 4 As at 2.63 Å, where Sn had 4 As at 2.61 Å.", "The remaining notes are on the crystal's structure and ground state.", "At its size, the gap in r²SCAN+rVV10 is typically 20 to 40% too narrow, by our tests, and can be under half the real one."]}, "run_times": {"this_property": ["Our DFT code, r²SCAN DFPT permittivity and Born charges with their ground state (8 atoms, 200 k-points, further k-points of its own for the field's response): 2.1 min on 16 vCPUs (AMD EPYC).", "Our DFT code, RPA@r²SCAN dielectric matrix at one q-point with its ground state (8 atoms, 4 k-points, 860 empty bands, 150 eV screening cutoff): 14 s on 16 vCPUs (AMD EPYC).", "Our DFT code, DD-RSH-CAM single point (8 atoms, 75 k-points): 59 s on 16 vCPUs (AMD EPYC).", "Our DFT code, DD-RSH-CAM's screened stand-in single point with band energies (8 atoms, 75 k-points, bands at 3 k-points): 92 s on 16 vCPUs (AMD EPYC).", "Our DFT code, r²SCAN single point, 2 runs (8 atoms): 10 s (4×4×4 k-mesh) and 17 s (200 k-points) on 4 vCPUs (AMD EPYC).", "Our DFT code, r²SCAN single point with band energies, 3 runs (8 atoms, 5×5×5 k-mesh): from 9 s (bands at 4 k-points) to 34 s (bands at 97 k-points) on 4 vCPUs (AMD EPYC), summing to 54 s.", "Our DFT code, HSE06 single point with band energies (8 atoms, 75 k-points, bands at 3 k-points): 76 s on 16 vCPUs (AMD EPYC).", "Our DFT code, r²SCAN DFPT Γ-point phonons, permittivity and Born charges with their ground state (8 atoms, 200 k-points, further k-points of its own for the field's response): 2.5 min on 16 vCPUs (AMD EPYC).", "pydefect, finite-size charge corrections, 10 runs: 2 to 3 s each on 4 vCPUs, summing to 22 s.", "Its runs, timed or not, include those on the perfect crystal, and the semilocal search for the defect's structures."]}}